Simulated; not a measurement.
{"material": "amorphous SiO₂/largely crystalline HfO₂ with an oxide layer of 75% Po and 25% Ta", "family": "dipole layers between amorphous silica and largely crystalline hafnia", "design": {"dopant": "Po", "codopant": "Ta", "share": 25}, "added_cations_1e14_per_cm2": {"Po": 5.44, "Ta": 1.81}, "method": "Learned potentials made this structure. NEP89 quenched the two films, and PET-MAD relaxed them, and then, with every mass set to 25 u, melted the middle of the stack at 5000 K, held it at 3200 K for 4.5 ps, cooled it to 1400 K in 9 ps and then to 100 K, and relaxed it. r²SCAN at 500 eV (PAW, Γ point, dipole correction) then relaxed it for up to 12 steps, towards 0.12 eV/Å. Atoms tagged 0 stayed where the potentials put them, and those tagged 2 moved as one body. The undoped stacks' and crystalline oxides' values were calculated beforehand in the DFT code, with the same PAW files. A threshold shift is the vacuum step of a blank, which is the same stack with a layer of HfO₂, less this stack's.", "check_against_measurements": "This method missed its check: for six elements, differences between mean shifts were 0.32 V off, where 0.25 was allowed and predicting no change gives 0.44. That supports a large change's direction, and not its size. The other quantities are unchecked. No measured shift was compared for Po.", "limits": "There is no silicon channel, gate metal or fixed charge, and the layer was put at the interface by hand. The potentials have no explicit long-range electrostatics. PET-MAD's energies favour large dipoles more than r²SCAN's do, so it probably exaggerates differences between layers. The slab's free faces can set its gap. The melt's height is fixed by an assumed volume for each oxide, which the added thickness mostly repeats.", "note": "This is one small glass. Its step scatters from glass to glass by 0.6 to 1.2 V, depending on the layer, so only the mean of many is a prediction. A state's shares are as the DFT code divides it among the atoms, and another division would give other shares.", "zero_of_the_shifts": "The blank only adds HfO₂ to HfO₂, which should shift nothing, yet its vacuum step lies 0.26 ± 0.05 V from that of the stack with no layer, for an unknown cause. So the zero of these shifts is unsure by about that much, and those from the blank were mostly more negative than the measured ones.", "threshold_shift_of_all_cells_V": {"mean": -0.857, "standard_error": 0.063, "cells": 126, "mean_from_the_stack_with_no_layer": -0.587}, "r2SCAN": {"vacuum_step_hafnia_less_silica_eV": -1.099, "slab_gap_eV": 3.225, "highest_filled_state_shares": {"Si": 0.0, "O": 0.95, "Hf": 0.05, "Ta": 0.0, "Po": 0.0}, "lowest_empty_state_shares": {"Si": 0.02, "O": 0.48, "Hf": 0.03, "Ta": 0.01, "Po": 0.46}, "threshold_shift_V": -0.444, "largest_force_left_eV_per_angstrom": 0.178, "dopants": {"Po": {"effective_coordination_number": 3.52, "oxygen_bond_angstrom": 2.074, "share_of_its_oxygens_on_Si": 0.43, "share_of_its_oxygens_on_Hf": 0.48}, "Ta": {"effective_coordination_number": 5.64, "oxygen_bond_angstrom": 1.981, "share_of_its_oxygens_on_Si": 0.0, "share_of_its_oxygens_on_Hf": 0.91}}, "Si_O_Si_bridges": 41, "oxygens_on_one_Si": 14, "O_O_bonds": 0}, "structure_from_the_learned_potentials": {"cell_angstrom": [10.5, 10.5, 30.0], "elements": "Si O Si Si Si O O O O Si O O Si O O O O O Si O O Si O O Si Si O Si O Si O O O O Si O O Si O Si O O O Si Si O Si Si Si O Si O O O Si O O O O O O O O Si O O O O O Si O O Hf O Hf O O O O O O Hf O O O Hf Hf O Hf O O Hf Hf Hf O O Hf O Hf O O Hf Hf Hf O Hf O O O Hf O O Hf Hf Hf O O O O O O Hf O O Hf O O O O O O O O O O Hf O O Hf Hf O O O O Ta O O O O O O O O O Po O O Po O Ta O Po O O Po Po O O Po", "tags": "0000100111000100000111001101100111011011100001101100001110011011110010002212121222122121222221112111211221222211221221211221112222211111121111111111111111111111111111111", "positions_angstrom": [[8.664, 9.329, 6.447], [10.185, 8.838, 6.386], [7.684, 6.596, 6.3], [7.259, 2.282, 8.726], [8.109, 8.834, 11.682], [2.057, 10.131, 6.368], [5.978, 1.662, 7.932], [2.529, 5.041, 11.399], [4.784, 1.602, 15.192], [2.809, 2.373, 9.297], [9.453, 3.037, 5.453], [3.985, 9.291, 7.843], [4.941, 5.082, 6.473], [1.684, 9.829, 10.66], [10.035, 4.465, 7.702], [1.264, 8.725, 8.431], [8.048, 9.364, 7.967], [1.68, 3.224, 8.499], [7.469, 8.053, 8.766], [4.026, 6.379, 12.996], [3.278, 7.716, 9.783], [1.271, 0.787, 11.249], [6.226, 5.941, 5.957], [8.746, 0.332, 5.836], [5.251, 4.374, 9.418], [4.031, 5.102, 12.041], [8.416, 2.32, 7.61], [8.932, 1.158, 11.108], [4.162, 3.193, 9.484], [5.539, 1.998, 6.386], [4.389, 0.881, 6.116], [0.271, 5.547, 12.655], [8.596, 8.213, 13.096], [9.084, 10.066, 11.331], [3.386, 0.126, 7.157], [2.415, 1.866, 10.79], [0.349, 4.952, 10.088], [2.026, 5.938, 6.32], [6.674, 9.495, 12.102], [5.164, 10.065, 11.794], [6.744, 3.731, 9.273], [6.88, 1.986, 5.463], [7.811, 8.13, 5.698], [4.512, 8.522, 9.144], [0.859, 4.606, 8.616], [10.432, 1.508, 10.62], [8.385, 1.102, 16.849], [1.22, 8.806, 6.81], [1.082, 5.746, 11.287], [5.083, 5.233, 10.78], [9.922, 4.499, 6.073], [8.8, 5.603, 5.678], [1.813, 5.718, 7.921], [5.887, 7.891, 8.625], [9.796, 5.174, 13.86], [9.39, 1.166, 15.561], [4.896, 9.667, 10.255], [4.932, 5.23, 8.076], [3.539, 5.602, 5.854], [4.199, 9.324, 12.853], [0.082, 8.852, 16.277], [0.9, 5.006, 5.557], [7.804, 1.449, 9.993], [1.785, 8.399, 9.925], [7.945, 7.972, 10.316], [1.235, 0.712, 12.846], [4.967, 3.49, 6.162], [1.839, 7.519, 6.067], [4.425, 3.755, 12.886], [8.409, 1.913, 6.039], [7.998, 6.759, 7.914], [3.024, 1.074, 8.4], [6.258, 5.221, 23.021], [7.37, 3.471, 22.731], [4.867, 10.344, 20.294], [10.091, 10.469, 22.533], [3.376, 8.999, 20.768], [7.7, 1.722, 24.545], [0.443, 5.234, 20.798], [4.892, 1.718, 24.497], [10.09, 3.464, 22.529], [3.594, 10.468, 24.12], [8.075, 6.26, 20.283], [2.122, 10.468, 22.728], [7.371, 10.473, 22.731], [7.457, 1.859, 19.338], [1.006, 1.718, 23.01], [9.246, 5.983, 18.045], [1.008, 8.718, 23.013], [2.45, 8.719, 24.543], [2.449, 1.721, 24.536], [8.846, 3.468, 24.118], [1.008, 5.217, 23.011], [10.19, 3.398, 20.442], [2.444, 3.262, 14.869], [0.645, 2.949, 18.658], [6.259, 8.722, 23.019], [6.996, 0.431, 16.31], [10.479, 6.949, 16.81], [6.092, 1.707, 20.909], [4.842, 10.471, 22.537], [6.3, 6.887, 20.144], [9.955, 7.064, 20.239], [8.845, 10.471, 24.12], [7.702, 5.22, 24.547], [10.011, 10.37, 20.27], [10.144, 1.719, 24.489], [4.892, 5.22, 24.496], [2.12, 6.968, 22.729], [6.256, 1.722, 23.02], [7.208, 4.894, 16.077], [6.265, 6.322, 18.169], [3.594, 6.968, 24.121], [3.592, 3.468, 24.12], [4.9, 0.37, 16.818], [10.089, 6.967, 22.529], [4.892, 8.718, 24.493], [8.919, 8.796, 20.081], [2.449, 5.218, 24.542], [8.901, 1.508, 20.693], [0.965, 1.799, 20.895], [8.848, 6.969, 24.121], [7.702, 8.725, 24.547], [8.448, 3.692, 19.627], [3.998, 7.901, 14.213], [1.832, 0.432, 15.409], [4.841, 6.969, 22.536], [10.144, 5.217, 24.486], [4.841, 3.469, 22.538], [2.121, 3.47, 22.725], [10.144, 8.714, 24.489], [7.8, 8.028, 16.187], [3.63, 1.502, 20.409], [6.119, 8.785, 20.801], [1.282, 0.021, 19.066], [7.67, 4.688, 18.055], [5.63, 5.19, 20.906], [7.37, 6.972, 22.736], [4.807, 3.372, 20.418], [6.36, 6.626, 16.085], [6.044, 3.479, 18.862], [3.072, 3.739, 19.48], [8.277, 4.804, 13.325], [0.841, 8.699, 20.88], [2.17, 1.941, 19.214], [8.524, 1.89, 12.505], [5.899, 0.604, 18.63], [0.787, 7.601, 18.687], [6.136, 7.456, 14.214], [1.592, 5.72, 16.796], [5.06, 9.232, 15.694], [3.416, 7.118, 18.822], [9.915, 6.197, 15.058], [7.995, 2.644, 17.308], [3.387, 5.53, 17.586], [4.301, 6.552, 15.989], [1.025, 7.317, 10.863], [8.111, 2.928, 14.205], [10.058, 3.604, 14.491], [2.311, 8.781, 19.299], [2.898, 1.75, 17.434], [0.584, 9.603, 14.428], [8.84, 0.528, 18.312], [5.183, 1.14, 12.148], [1.204, 2.29, 16.051], [7.212, 9.188, 14.613], [2.061, 8.246, 14.424], [3.752, 9.818, 18.402], [3.686, 1.938, 13.508]]}, "structure_after_r2SCAN": {"cell_angstrom": [10.5, 10.5, 30.0], "elements": "Si O Si Si Si O O O O Si O O Si O O O O O Si O O Si O O Si Si O Si O Si O O O O Si O O Si O Si O O O Si Si O Si Si Si O Si O O O Si O O O O O O O O Si O O O O O Si O O Hf O Hf O O O O O O Hf O O O Hf Hf O Hf O O Hf Hf Hf O O Hf O Hf O O Hf Hf Hf O Hf O O O Hf O O Hf Hf Hf O O O O O O Hf O O Hf O O O O O O O O O O Hf O O Hf Hf O O O O Ta O O O O O O O O O Po O O Po O Ta O Po O O Po Po O O Po", "tags": "0000100111000100000111001101100111011011100001101100001110011011110010002212121222122121222221112111211221222211221221211221112222211111121111111111111111111111111111111", "positions_angstrom": [[8.664, 9.329, 6.447], [10.185, 8.838, 6.386], [7.684, 6.596, 6.3], [7.259, 2.282, 8.726], [8.089, 8.853, 11.667], [2.057, 10.131, 6.368], [5.978, 1.662, 7.932], [2.563, 5.011, 11.283], [4.745, 1.587, 15.026], [2.832, 2.391, 9.272], [9.453, 3.037, 5.453], [3.985, 9.291, 7.843], [4.941, 5.082, 6.473], [1.664, 9.823, 10.681], [10.035, 4.465, 7.702], [1.264, 8.725, 8.431], [8.048, 9.364, 7.967], [1.68, 3.224, 8.499], [7.469, 8.053, 8.766], [3.941, 6.487, 12.835], [3.279, 7.729, 9.796], [1.271, 0.816, 11.201], [6.226, 5.941, 5.957], [8.746, 0.332, 5.836], [5.278, 4.379, 9.403], [4.042, 5.158, 11.965], [8.416, 2.32, 7.61], [8.938, 1.157, 11.068], [4.189, 3.196, 9.488], [5.539, 1.998, 6.386], [4.389, 0.881, 6.116], [0.365, 5.456, 12.639], [8.604, 8.209, 13.053], [9.088, 10.067, 11.321], [3.386, 0.126, 7.157], [2.43, 1.879, 10.762], [0.326, 4.946, 10.079], [2.026, 5.938, 6.32], [6.664, 9.527, 12.119], [5.177, 10.133, 11.752], [6.768, 3.738, 9.264], [6.88, 1.986, 5.463], [7.811, 8.13, 5.698], [4.512, 8.522, 9.144], [0.859, 4.606, 8.616], [10.43, 1.491, 10.54], [8.365, 1.02, 16.628], [1.22, 8.806, 6.81], [1.111, 5.72, 11.252], [5.131, 5.267, 10.747], [9.922, 4.499, 6.073], [8.8, 5.603, 5.678], [1.813, 5.718, 7.921], [5.887, 7.891, 8.625], [9.748, 5.142, 13.73], [9.339, 1.125, 15.324], [4.916, 9.681, 10.231], [4.932, 5.23, 8.076], [3.539, 5.602, 5.854], [4.146, 9.454, 12.799], [-0.312, 8.908, 15.944], [0.9, 5.006, 5.557], [7.784, 1.425, 9.98], [1.781, 8.4, 9.925], [7.924, 7.979, 10.317], [1.252, 0.812, 12.797], [4.967, 3.49, 6.162], [1.839, 7.519, 6.067], [4.445, 3.867, 12.893], [8.409, 1.913, 6.039], [7.998, 6.759, 7.914], [3.024, 1.074, 8.4], [6.219, 5.171, 22.786], [7.331, 3.421, 22.495], [4.807, 10.271, 20.089], [10.052, 10.419, 22.298], [3.31, 8.95, 20.533], [7.661, 1.672, 24.309], [0.378, 5.197, 20.544], [4.852, 1.669, 24.261], [10.051, 3.414, 22.294], [3.555, 10.418, 23.884], [8.035, 6.243, 20.0], [2.083, 10.418, 22.492], [7.332, 10.424, 22.496], [7.41, 1.778, 19.127], [0.967, 1.668, 22.775], [9.13, 5.837, 17.74], [0.969, 8.669, 22.777], [2.411, 8.67, 24.307], [2.41, 1.671, 24.3], [8.807, 3.419, 23.882], [0.969, 5.167, 22.776], [10.117, 3.362, 20.206], [2.366, 3.213, 14.742], [0.602, 2.937, 18.43], [6.22, 8.673, 22.784], [6.969, 0.347, 16.104], [10.238, 6.998, 16.593], [6.052, 1.649, 20.677], [4.803, 10.422, 22.301], [6.247, 6.821, 19.905], [9.905, 7.04, 20.056], [8.806, 10.421, 23.884], [7.663, 5.17, 24.312], [9.979, 10.332, 20.058], [10.105, 1.67, 24.254], [4.853, 5.17, 24.26], [2.081, 6.919, 22.494], [6.217, 1.672, 22.785], [7.071, 4.731, 15.795], [6.146, 6.169, 17.944], [3.555, 6.918, 23.886], [3.553, 3.419, 23.884], [4.826, 0.341, 16.65], [10.05, 6.918, 22.294], [4.853, 8.668, 24.257], [8.87, 8.777, 19.931], [2.41, 5.168, 24.306], [8.87, 1.474, 20.467], [0.928, 1.772, 20.655], [8.809, 6.919, 23.885], [7.663, 8.675, 24.311], [8.369, 3.63, 19.391], [3.92, 7.971, 14.096], [1.713, 0.331, 15.324], [4.802, 6.919, 22.301], [10.105, 5.167, 24.25], [4.802, 3.419, 22.302], [2.082, 3.42, 22.489], [10.105, 8.664, 24.253], [7.654, 7.836, 16.162], [3.592, 1.456, 20.18], [6.054, 8.725, 20.545], [1.245, -0.009, 18.833], [7.577, 4.564, 17.808], [5.633, 5.114, 20.656], [7.331, 6.922, 22.501], [4.766, 3.316, 20.194], [6.211, 6.459, 15.874], [5.973, 3.35, 18.611], [3.04, 3.699, 19.238], [8.28, 4.721, 13.095], [0.814, 8.647, 20.64], [2.131, 1.924, 19.016], [8.567, 1.886, 12.465], [5.855, 0.515, 18.422], [0.634, 7.631, 18.419], [6.059, 7.416, 14.068], [1.391, 5.802, 16.482], [4.989, 9.196, 15.556], [3.258, 7.057, 18.542], [9.73, 6.27, 14.826], [7.962, 2.565, 17.054], [3.133, 5.498, 17.307], [4.161, 6.489, 15.785], [1.033, 7.302, 10.862], [8.051, 2.953, 14.101], [9.955, 3.634, 14.504], [2.242, 8.741, 19.061], [2.847, 1.705, 17.224], [0.512, 9.586, 14.222], [8.82, 0.462, 18.089], [5.21, 1.214, 12.047], [1.142, 2.202, 15.894], [7.206, 9.052, 14.6], [1.981, 8.249, 14.387], [3.685, 9.752, 18.15], [3.679, 2.017, 13.353]]}, "run_times": ["melt and quench of 2 cells with the learned potential PET-MAD, 64 runs (169 atoms): 2,143 to 4,948 s each on 4 vCPUs (AMD EPYC, Intel Xeon).", "r²SCAN relaxation, 128 runs (169 atoms): 543 to 2,041 s each on 16 vCPUs (AMD EPYC, Intel Xeon).", "HSE06 single point, 4 runs (169 atoms): 779 to 1,603 s each on 16 vCPUs (AMD EPYC)."]}